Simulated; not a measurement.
{"formula": "RbHgFe2Br8", "space_group": "P-1", "property": "effective masses", "method": {"name": "r²SCAN+U+rVV10 without spin–orbit coupling or phonons, as the bare bands' conductivity masses, averaged over each edge's carriers at 300 K", "program": "The DFT code and BoltzTraP2 26.3.1"}, "notes": ["A carrier's mass is the harmonic mean over directions.", "The distance to the next band is the least at one k-point, among the states within 0.1 eV of the edge.", "The moments are held in their order, which a real crystal may have lost at 300 K. Another order, even of nearly the same energy, can halve or double a heavy mass.", "Values are capped at 50 mₑ. A heavier mass is only rough, and the interpolation's noise can make it far too light.", "The calculated cell is nearly 2 copies of a smaller one. That folds the bands, so the next band can be the same one, brought from another wavevector.", "These masses can depend strongly on the U, and with the same U two codes differed by a quarter in one of our tests. Real carriers in such a crystal may hop as small polarons, which are left out.", "The remaining notes are on the crystal's structure and ground state.", "In our tests on five chlorides and bromides, the gap in r²SCAN with a U was up to 1.5 eV too narrow.", "r²SCAN+U+rVV10 can choose the wrong magnetic order, or give one to a crystal that really has none.", "With a U, an order of the d orbitals can distort a crystal far more than it really does."], "caution": "Some of these results are doubtful; see the notes after them.", "structure": {"cell": {"a": 6.568, "b": 12.751, "c": 20.094, "alpha": 77.12, "beta": 88.39, "gamma": 77.77}, "sites": [["Rb", "2i", 0.079, 0.8435, 0.2511], ["Rb", "2i", 0.4025, 0.6271, 0.7499], ["Hg", "1a", 0, 0, 0], ["Hg", "1e", 0.5, 0.5, 0], ["Hg", "2i", 0.2717, 0.8061, 0.4927], ["Fe", "2i", 0.0119, 0.3607, 0.8923], ["Fe", "2i", 0.2126, 0.3893, 0.6084], ["Fe", "2i", 0.2569, 0.1306, 0.3838], ["Fe", "2i", 0.4462, 0.1533, 0.1151], ["Br", "2i", 0.1188, 0.6498, 0.4016], ["Br", "2i", 0.1199, 0.1507, 0.9069], ["Br", "2i", 0.1237, 0.2493, 0.2789], ["Br", "2i", 0.1417, 0.634, 0.9932], ["Br", "2i", 0.1433, 0.129, 0.5018], ["Br", "2i", 0.1526, 0.0714, 0.1228], ["Br", "2i", 0.1638, 0.5763, 0.6078], ["Br", "2i", 0.1648, 0.5841, 0.216], ["Br", "2i", 0.325, 0.9351, 0.3717], ["Br", "2i", 0.3302, 0.3443, 0.1099], ["Br", "2i", 0.3431, 0.417, 0.8882], ["Br", "2i", 0.3463, 0.9228, 0.7862], ["Br", "2i", 0.3701, 0.8457, 0.6108], ["Br", "2i", 0.3749, 0.2821, 0.711], ["Br", "2i", 0.3946, 0.3664, 0.5055], ["Br", "2i", 0.4091, 0.8626, 0.9915]], "relaxed_in": "r²SCAN+U+rVV10 (U = 2.5 eV on Fe)", "starting_structure": "a calculated one from the Alexandria database"}, "values": {"electron_mass_mₑ": 43, "electron_masses_by_direction_mₑ": {"at 20° from a": 20, "at 3° from [1−10]": "over 50", "normal to the ab plane": "over 50"}, "electron_density_of_states_mass_mₑ": 12, "effective_density_of_conduction_states_at_300_K_per_cm3": 1e+21, "distance_to_the_next_conduction_band_of_its_spin_eV": 0.01, "hole_mass_mₑ": 33, "hole_masses_by_direction_mₑ": {"at 2° from a": 13, "at 10° from b": "over 50", "normal to the ab plane": "over 50"}, "hole_density_of_states_mass_mₑ": 12, "effective_density_of_valence_states_at_300_K_per_cm3": 1.1e+21, "distance_to_the_next_valence_band_of_its_spin_eV": 0.0}, "ground_state": {"method": "r²SCAN+U+rVV10", "program": "dft", "energy_above_hull_meV_per_atom": 70, "magnetic_order": "antiferromagnetic"}, "notes_on_the_results": {"notes": ["Electrons: 20.2 mₑ at 20° from a, 54 at 3° from [1−10] and 410 normal to the ab plane, with a harmonic mean of 42.5. Their density-of-states mass, with all bands and valleys, is 11.9 mₑ. At the edge's own wavevector, the next band of its spin lies 0.01 eV higher. Among the states within 0.1 eV of the edge, that vertical distance is no smaller.", "Holes: 12.6 mₑ at 2° from a, 94 at 10° from b and over 4100 normal to the ab plane, with a harmonic mean of 33.2. Their density-of-states mass, with all bands and valleys, is 12.4 mₑ. At the edge's own wavevector, the next band of its spin lies 0.02 eV lower. Among the states within 0.1 eV of the edge, that vertical distance falls to zero.", "The remaining notes are on the crystal's structure and ground state.", "The crystal's relaxation began in space group C2/m with 12 atoms in the primitive cell, and didn't keep that symmetry."], "on_the_method": {"known_error": "We have no test on magnets or on bands as narrow as its electrons' and holes', whose masses depend strongly on the functional and the U, and whose real carriers often hop as small polarons."}}, "run_times": {"this_property": ["r²SCAN+U+rVV10 single point with band energies, 7 runs (48 atoms, 36 k-points, spin-polarised): from 5.0 min (bands at 19 k-points) to 19 min (bands at 160 k-points) on 16 vCPUs, summing to 84 min.", "BoltzTraP2, band interpolation and Boltzmann transport (48 atoms, 28 bands, 130 irreducible k-points): 4 s on 4 vCPUs (Intel Xeon).", "Together these used 23 vCPU-hours."]}}